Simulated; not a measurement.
{"formula": "Ca2MnN3", "space_group": "Cmce", "property": "altermagnetism and spin splitting", "method": {"name": "r²SCAN", "program": "dft", "known_error": "Its classing of a given order agreed with a second analysis for all 137 antiferromagnets in our tests, so it is as sure as the calculated order and structure."}, "notes": ["These values belong to the calculated collinear order, which may well not be the real one, and another order would have others.", "The remaining notes are on the crystal's structure and ground state.", "r²SCAN can choose the wrong magnetic order, or give one to a crystal that really has none."], "caution": "The crystal's structure or ground state is in some doubt; see the notes after the results.", "values": {"is_altermagnet": false, "largest_spin_moment_within_a_sphere_μB": 1.27, "best_other_order_less_best_altermagnet_meV_per_magnetic_atom": -7.6}, "structure": {"cell": {"a": 5.404, "b": 10.38, "c": 11.543}, "sites": [["Ca", "8f", 0, 0.049, 0.1455], ["Ca", "8f", 0, 0.1388, 0.5764], ["Mn", "8f", 0, 0.2482, 0.3384], ["N", "8e", 0.25, 0.2964, 0.25], ["N", "8f", 0, 0.0833, 0.3643], ["N", "8f", 0, 0.1567, 0.9619]], "relaxed_in": "r²SCAN", "starting_structure": "a calculated one from the Materials Project"}, "ground_state": {"method": "r²SCAN", "program": "dft", "energy_above_hull_meV_per_atom": 0, "magnetic_order": "antiferromagnetic"}, "notes_on_the_results": {"notes": ["In the calculated order, spins are opposed in all of the Mn–Mn pairs at 3.39 Å and in all at 4.61 Å. The real crystal's pattern can be another.", "It isn't an altermagnet, since a translation takes one spin's atoms to the other's, which makes the two spins' bands the same at every k-point. Of the orders that were searched, the best altermagnet lies 7.6 meV per Mn higher. That compares the best order of each sort on the structure and k-points of the search's rougher runs, and so leaves out what each gains by relaxing.", "The remaining notes are on the crystal's structure and ground state.", "Without a U, the gap in r²SCAN of a compound with moments on an open d shell can be several times too narrow."]}}